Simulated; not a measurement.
{"material": "amorphous Bi₃₆Si₂₆Te₃₈ oxide", "family": "optical oxide films and glasses", "design": {"base": "Te", "second": "Si", "second_percent": 26, "third": "Bi", "third_percent": 36, "fourth": null, "fourth_percent": 0}, "nominal_atomic_percent": {"Bi": 12.77, "O": 64.54, "Si": 9.22, "Te": 13.48}, "method": "One cell of this glass, which learned potentials quenched from the melt and DFT then relaxed. One cell's values scatter about the glass's. Springs kept the hot anions from pairing. So fast a quench leaves more disorder than a real glass has, and the composition may really crystallise or unmix. VASP then calculated the cells in r²SCAN+rVV10 at one k-point, without spin. A cell counts as relaxed if no force is over 0.15 eV/Å. A learned potential proposes how the ions follow a strain or a field, and directions in which it slides are pinned. That can leave one cell's modulus a fifth too high. The moduli are Voigt's averages, an upper bound. Neighbours are counted within 1.32 times the cation's usual distance to its three nearest anions, and their means are over the cations. The mean bond length averages each kind of bond's median. The formation energy is from the elements' crystals and molecules, whose runs had their own cutoff and k-meshes, with no correction. The electrons' responses are plain r²SCAN's. The spectrum is of independent electrons on a finer mesh, with the empty bands raised by HSE06's shift. Tauc's line is fitted where α is 30,000 to 200,000 per cm, and no gap is given where it ends well below the cells' lowest transitions. The index is at 633 nm, from ε∞ in a finite field, with that spectrum's dispersion.", "check_against_measurements": {"summary": "Against measurements on dense films and bulk glasses of oxides and oxynitrides, this method's mean error, and its root-mean-square error in a change, were: density 1% low and 5% (45 cases); Young's modulus 18% low and 21% (29 cases); index 1% high and 3% (34 cases); dielectric constant κ 3% low and 37% (76 cases); Tauc gap 13% low and 23% (31 cases, and 1 with no value). Over amorphous materials of all sorts, they were 1% high and 2% for 50 bond lengths, and 1% high and 13% for 53 coordination numbers. No formation energy or thermal conductivity was compared.", "properties": {"density": {"bar": "met", "least_change_taken_as_resolved": "12%"}, "Young's modulus": {"bar": "missed, with an error in a change of 21% (23% among films), against a bar of 11% and 64% for predicting no change", "least_change_taken_as_resolved": "26%"}, "refractive index": {"bar": "missed, with an error in a change of 4.1% among films, against a bar of 3.5% and 19% for predicting no change", "least_change_taken_as_resolved": "7%"}, "dielectric constant κ": {"bar": "missed, with an error in a change of 37% (45% among films), against a bar of 15% and 90% for predicting no change", "least_change_taken_as_resolved": "57%"}, "Tauc gap": {"bar": "missed, with an error in a change of 23%, against a bar of 9% and 39% for predicting no change", "least_change_taken_as_resolved": "26%"}, "mean bond length": {"bar": "missed, with an error in a change of 2.7% among films, against a bar of 2% and 22% for predicting no change", "least_change_taken_as_resolved": "4%"}, "mean coordination number": {"bar": "missed, with an error in a change of 13% (15% among films), against a bar of 10% and 69% for predicting no change", "least_change_taken_as_resolved": "17%"}}}, "atoms_in_the_cell": {"Bi": 12, "O": 62, "Si": 9, "Te": 13}, "density_g_per_cm3": 6.042, "youngs_modulus_gpa": 46.108, "mean_coordination": 4.5, "mean_bond_length_angstrom": 2.035, "formation_energy_ev_per_atom": -1.707, "bulk_modulus_gpa": 37.849, "shear_modulus_gpa": 17.775, "failures": [], "structure_from_the_learned_potential": {"cubic_cell_side_angstrom": 11.405, "positions_angstrom": {"Bi": [[6.789, 10.069, 6.753], [5.22, 1.844, 7.843], [10.156, 2.247, 0.544], [11.336, 7.069, 2.958], [4.693, 11.165, 2.913], [8.526, 5.002, 2.733], [6.466, 2.468, 0.729], [0.263, 0.994, 8.325], [3.737, 7.192, 3.15], [10.26, 9.514, 6.127], [5.572, 8.886, 11.051], [1.582, 6.805, 7.649]], "O": [[9.579, 11.027, 3.204], [4.716, 4.299, 4.092], [6.51, 3.874, 8.575], [0.773, 6.32, 10.714], [7.185, 0.665, 7.864], [2.817, 9.731, 5.538], [7.731, 11.263, 10.257], [3.118, 7.652, 10.873], [0.905, 11.275, 10.071], [1.466, 0.064, 3.975], [10.008, 8.569, 2.269], [9.593, 1.245, 8.955], [5.424, 2.363, 5.736], [3.69, 8.766, 7.953], [9.1, 3.07, 2.196], [0.286, 10.688, 7.118], [7.595, 6.059, 9.04], [1.97, 6.502, 1.828], [5.938, 8.903, 4.912], [0.719, 5.975, 5.813], [4.878, 6.318, 8.612], [1.426, 4.7, 8.204], [4.763, 11.157, 6.665], [5.158, 1.996, 10.411], [6.022, 6.537, 3.665], [9.745, 10.672, 0.414], [4.387, 6.066, 1.342], [9.709, 7.036, 4.636], [6.672, 8.677, 9.15], [0.415, 8.994, 0.381], [6.528, 7.084, 0.161], [0.288, 1.196, 1.727], [5.159, 8.716, 2.286], [7.362, 4.305, 4.373], [10.835, 7.647, 7.245], [9.976, 1.738, 4.942], [0.416, 2.96, 6.325], [8.9, 10.146, 8.168], [8.11, 7.842, 7.038], [8.243, 11.12, 5.476], [0.672, 2.937, 3.674], [10.401, 5.979, 1.29], [5.006, 0.203, 0.834], [2.531, 1.898, 7.665], [3.331, 6.61, 6.241], [2.914, 10.295, 0.162], [9.844, 5.452, 10.086], [6.721, 10.696, 3.19], [7.885, 0.873, 1.212], [0.065, 3.873, 0.127], [3.083, 2.196, 4.448], [8.126, 3.429, 10.782], [2.542, 9.148, 3.027], [6.711, 4.746, 1.443], [4.171, 11.206, 9.337], [0.41, 9.099, 4.543], [4.011, 3.894, 8.37], [5.253, 4.865, 10.667], [5.847, 5.566, 6.158], [10.267, 4.433, 4.657], [5.307, 1.867, 3.081], [7.309, 9.582, 0.767]], "Si": [[11.0, 3.002, 4.919], [6.027, 5.174, 4.578], [8.412, 0.172, 8.815], [4.653, 2.67, 4.37], [5.79, 5.73, 0.562], [8.111, 10.912, 0.382], [1.808, 9.854, 4.273], [5.196, 4.756, 9.03], [10.943, 5.388, 11.275]], "Te": [[1.798, 1.629, 2.905], [10.221, 5.982, 6.102], [2.57, 5.981, 0.086], [3.139, 10.449, 7.334], [5.014, 7.169, 6.907], [6.834, 8.699, 3.269], [2.312, 3.604, 6.91], [10.907, 10.187, 1.855], [8.451, 0.895, 4.001], [8.456, 4.326, 9.146], [1.613, 9.501, 10.439], [8.388, 7.897, 8.888], [3.691, 0.767, 10.887]]}}, "structure_relaxed_by_dft": {"cubic_cell_side_angstrom": 11.414, "positions_angstrom": {"Bi": [[6.897, 10.047, 6.703], [5.282, 1.777, 7.854], [10.099, 2.255, 0.636], [11.353, 7.334, 2.85], [4.677, 11.12, 2.876], [8.567, 4.994, 2.829], [6.346, 2.512, 0.718], [0.339, 1.028, 8.456], [3.734, 7.104, 3.161], [10.34, 9.558, 6.225], [5.476, 8.875, 11.004], [1.654, 6.769, 7.693]], "O": [[9.678, 0.151, 2.985], [4.723, 4.263, 4.129], [6.554, 3.865, 8.591], [0.766, 6.297, 10.795], [7.307, 0.756, 7.664], [2.871, 9.829, 5.472], [7.691, 0.001, 10.121], [3.116, 7.54, 10.967], [0.809, 11.087, 10.128], [1.569, 0.056, 3.768], [9.853, 8.838, 2.391], [9.637, 1.359, 8.908], [5.436, 2.303, 5.747], [3.607, 8.733, 7.901], [9.102, 3.016, 2.367], [0.363, 10.839, 7.1], [7.587, 6.065, 8.999], [1.959, 6.324, 1.877], [5.993, 8.898, 4.896], [0.796, 5.9, 5.859], [4.864, 6.305, 8.622], [1.487, 4.626, 8.278], [4.821, 11.11, 6.722], [5.018, 2.015, 10.426], [6.019, 6.504, 3.696], [9.658, 10.739, 0.333], [4.398, 5.962, 1.353], [9.861, 7.0, 4.596], [6.649, 8.69, 9.101], [0.367, 8.93, 0.551], [6.506, 7.102, 0.135], [0.468, 1.315, 1.559], [5.147, 8.674, 2.275], [7.368, 4.282, 4.447], [10.982, 7.656, 7.255], [9.891, 1.746, 5.161], [0.458, 2.867, 6.439], [8.961, 10.239, 8.139], [8.191, 7.886, 7.064], [8.379, 10.931, 5.287], [0.565, 2.787, 3.755], [10.309, 6.141, 1.313], [4.944, 0.19, 0.794], [2.601, 1.856, 7.74], [3.373, 6.606, 6.219], [2.89, 10.199, 0.155], [9.778, 5.513, 10.145], [6.73, 10.652, 3.099], [7.769, 0.938, 1.098], [11.344, 3.944, 0.255], [3.072, 2.18, 4.49], [8.109, 3.424, 10.796], [2.515, 9.042, 3.019], [6.805, 4.786, 1.439], [4.21, 11.141, 9.367], [0.394, 9.24, 4.524], [4.065, 3.866, 8.333], [5.302, 4.842, 10.674], [5.851, 5.563, 6.201], [10.28, 4.381, 4.804], [5.282, 1.834, 3.082], [7.226, 9.659, 0.596]], "Si": [[11.005, 2.943, 5.061], [6.027, 5.15, 4.62], [8.464, 0.278, 8.717], [4.647, 2.63, 4.39], [5.823, 5.727, 0.567], [8.016, 11.004, 0.239], [1.835, 9.888, 4.213], [5.224, 4.741, 9.033], [10.873, 5.461, 11.35]], "Te": [[1.828, 1.726, 2.868], [10.322, 5.988, 6.104], [2.549, 5.864, 0.13], [3.153, 10.451, 7.301], [5.028, 7.16, 6.925], [6.83, 8.693, 3.23], [2.375, 3.562, 6.981], [10.81, 10.35, 1.803], [8.454, 1.001, 4.091], [8.471, 4.328, 9.178], [1.542, 9.362, 10.546], [8.352, 7.878, 8.925], [3.634, 0.704, 10.858]]}}, "run_times": ["melt and quench on the learned potential PET-MAD-S 1.6 (with VASP's single points, to correct its pressure), 6 runs (96 to 104 atoms): 7,075 to 7,835 s each on 4 vCPUs (AMD EPYC).", "r²SCAN+rVV10 relaxation in VASP, 6 runs (96 to 104 atoms): 453 to 1,776 s each on 16 vCPUs (AMD EPYC).", "r²SCAN response to a field in VASP, 4 runs (96 to 104 atoms): 762 to 1,744 s each on 16 vCPUs (AMD EPYC, Intel Xeon).", "r²SCAN response to a field in VASP (again, by damped steps, as the Born charges had missed their sum rule), 4 runs (96 to 104 atoms): 2,423 to 3,104 s each on 16 vCPUs (AMD EPYC).", "r²SCAN+rVV10 force constants in VASP, 4 runs (96 to 104 atoms): 311 to 698 s each on 16 vCPUs (AMD EPYC, Intel Xeon).", "r²SCAN+rVV10 elastic constants in VASP, 6 runs (96 to 104 atoms): 760 to 1,118 s each on 16 vCPUs (AMD EPYC, Intel Xeon).", "HSE06 levels in VASP, 4 runs (96 to 104 atoms): 243 to 296 s each on 16 vCPUs (AMD EPYC).", "r²SCAN optical spectrum in VASP, 4 runs (96 to 104 atoms): 635 to 1,261 s each on 16 vCPUs (AMD EPYC, Intel Xeon)."]}